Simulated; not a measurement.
{"material": "LuAuAl", "space_group": "P-62m (189)", "method": "Plane-wave PAW DFT in our DFT code, on a perfect, fully ordered crystal, which may really be disordered, or stable only at another pressure or temperature. The main method, r²SCAN, relaxed it at 0 K within its space group, and searched its primitive cell for a lower electronic or magnetic state. Its Fermi surface is in r²SCAN, PBEsol, LAK (the meta-GGA of Lebeda, Aschebrock and Kümmel), HSE06 and r²SCAN with spin–orbit coupling, all from that structure and any moments, with no further search. Spin–orbit coupling is left out unless it's named. The interpolated bands were cut into sheets at a row of energies, for a thermal mean at 295 K, and Chambers's formula was summed over the electrons' semiclassical orbits on them, without magnetic breakdown. Except in any section on phonons, the scattering isn't calculated. Every state is assumed to have either the same mean free path λ or the same relaxation time, whose size then cancels from the weak-field Hall coefficient. In LAK and r²SCAN with spin–orbit coupling the sheets are the program's coarser ones, since the run with the usual ones failed. The Hall tensors for assumed scattering in LAK and r²SCAN with spin–orbit coupling, at 295 K, and any bands' parts of them, come instead from further runs, in which our own code summed the weak-field limit of Chambers's formula over the sheets' triangles, with no orbits. Those sheets were cut at the usual accuracy, though in LAK and r²SCAN with spin–orbit coupling without the program's optional refinement.", "definitions": "The Hall tensor R is that of E = (R B) × J, and is negative for electrons. Its mean is a third of its trace. The Hall density is 1/|eR|, from that mean, and counts the carriers only for a single round pocket. ρλ is the resistivity times an equal path, and its mean is that of the mean conductivity. The Hall mobility is the size of the mean R over the mean resistivity, so in an anisotropic metal it mixes directions. It's left out where the anisotropy is extreme, or puts it above the mobility for every choice of axes. The ballistic conductance is per area of the named plane. x lies along a, y in the plane of a and b, and z at right angles to both.", "tests": "Our tests, as shares of a Hall tensor's largest component (or of 0.5e-10 m³/C, if that is more), for assumed scattering: in the main method, finer meshes and sheets moved about 4,000 metals' tensors at 0 K by a median 0.3%, about one in 100 by over 10%, and the worst by 56%. Our own sum over the triangles stands in for the orbits where the usual sheets failed, where ρλ differs over tenfold between directions, or where the tensors at 0 and 295 K lie very far apart. In PBEsol, VASP with BoltzTraP2 repeated 131 cells of up to 8 atoms within a median 2.5% for equal paths and 5% for equal times, though a tenth were over about 20% off, and the worst 73%. The finer settings moved the mean transverse magnetoresistance at 100 T nm by a median 0.3% of itself and up to 20%, where it's over 0.001%. HSE06's k-mesh is twice as coarse as the others', and neither it nor the phonons' meshes were tested.", "lab_check": "Our Hall coefficients missed their lab check, which was fixed beforehand for equal paths. In 15 nonmagnetic compounds at room temperature, two of them silicides and none an aluminide, the main method's differed from the measured ones by a median 59%, with one sign wrong, and 5 of 14 elements' signs were wrong too. For equal times the compounds' differed by 57%, with no sign wrong. With the phonons' own scattering they differed by 39%, with no sign wrong, in the 14 that gave a value. Most of the measurements are of films or were read off figures, and three doubtful ones were left out. Other studies of three of our worst misses, which we looked for only afterwards, differ from those used by up to tenfold and lie nearer to ours, so these figures may overstate our errors up to twofold.", "series": ["Crystals in P-62m with 3 Al, 3 Lu and 1+2 X in the primitive cell: Hall coefficients"], "doubts": ["Some of these results are doubtful; see the notes after them."], "with_the_phonons'_scattering": "Its phonons weren't calculated, so its stability is unchecked too.", "Hall_coefficient_at_295_K_for_assumed_scattering_1e-10_m3_C": {"r²SCAN": {"equal_mean_free_paths": {"field along a": 1.81, "field along c": 9.88, "mean": 4.5}, "equal_relaxation_times": {"field along a": 3.76, "field along c": 12.5, "mean": 6.67}}, "PBEsol": {"equal_mean_free_paths": {"field along a": 1.71, "field along c": 10.3, "mean": 4.58}, "equal_relaxation_times": {"field along a": 3.84, "field along c": 14.5, "mean": 7.38}}, "LAK": {"equal_mean_free_paths": {"field along a": 1.81, "field along c": 8.96, "mean": 4.2}, "equal_relaxation_times": {"field along a": 3.64, "field along c": 10.8, "mean": 6.01}}, "HSE06": {"equal_mean_free_paths": {"field along a": 1.92, "field along c": 9.93, "mean": 4.59}, "equal_relaxation_times": {"field along a": 3.7, "field along c": 11.9, "mean": 6.45}}, "r²SCAN with spin–orbit coupling": {"equal_mean_free_paths": {"field along a": 1.23, "field along c": 10.9, "mean": 4.45}, "equal_relaxation_times": {"field along a": 3.4, "field along c": 15.4, "mean": 7.42}}}, "its_mean_for_equal_paths": {"sign": "All 5 methods with a value have it positive, though they share that assumption.", "range_across_methods_1e-10_m3_C": 0.39, "as_percent_of_their_mean_size": 8.7}, "from_that_mean": {"r²SCAN": {"sign": "as of holes", "Hall_density_1e22_per_cm3": 1.39, "Hall_density_per_atom": 0.274, "Hall_mobility_for_each_nm_of_path_cm2_V_s": 2.75}, "PBEsol": {"sign": "as of holes", "Hall_density_1e22_per_cm3": 1.36, "Hall_density_per_atom": 0.27, "Hall_mobility_for_each_nm_of_path_cm2_V_s": 2.78}, "LAK": {"sign": "as of holes", "Hall_density_1e22_per_cm3": 1.49, "Hall_density_per_atom": 0.294, "Hall_mobility_for_each_nm_of_path_cm2_V_s": 2.63}, "HSE06": {"sign": "as of holes", "Hall_density_1e22_per_cm3": 1.36, "Hall_density_per_atom": 0.269, "Hall_mobility_for_each_nm_of_path_cm2_V_s": 2.79}, "r²SCAN with spin–orbit coupling": {"sign": "as of holes", "Hall_density_1e22_per_cm3": 1.4, "Hall_density_per_atom": 0.277, "Hall_mobility_for_each_nm_of_path_cm2_V_s": 2.42}}, "by_band_in_r²SCAN_for_equal_paths": {"about": "The bands near the Fermi level, upwards in energy, but for those with next to no part. Two that a screw axis sticks together on a face of the zone count as one.", "bands": [{"percent_of_the_conductivity": 0.4, "part_of_the_mean_Hall_coefficient_1e-10_m3_C": 0.163}, {"percent_of_the_conductivity": 14.5, "part_of_the_mean_Hall_coefficient_1e-10_m3_C": 2.01}, {"percent_of_the_conductivity": 31.1, "part_of_the_mean_Hall_coefficient_1e-10_m3_C": 0.429}, {"percent_of_the_conductivity": 22.3, "part_of_the_mean_Hall_coefficient_1e-10_m3_C": 0.334}, {"percent_of_the_conductivity": 31.7, "part_of_the_mean_Hall_coefficient_1e-10_m3_C": 1.57}]}, "magnetoresistance": {"about": "The rise of the resistivity in a field, in % and to no finer than 0.001, for equal paths. It depends only on the field times the path. A mean is over fields and currents along x, y and z. These values have no lab check.", "transverse_mean": {"r²SCAN": {"100 T nm": 1.9, "1000 T nm": 41.0}, "PBEsol": {"100 T nm": 1.8, "1000 T nm": 40.0}, "LAK": {"100 T nm": 2.1, "1000 T nm": 41.0}, "HSE06": {"100 T nm": 1.9, "1000 T nm": 39.0}, "r²SCAN with spin–orbit coupling": {"100 T nm": 1.6, "1000 T nm": 36.0}}, "longitudinal_mean": {"r²SCAN": {"100 T nm": 0.8, "1000 T nm": 14.0}, "PBEsol": {"100 T nm": 0.73, "1000 T nm": 14.0}, "LAK": {"100 T nm": 0.86, "1000 T nm": 14.0}, "HSE06": {"100 T nm": 0.74, "1000 T nm": 12.0}, "r²SCAN with spin–orbit coupling": {"100 T nm": 0.61, "1000 T nm": 13.0}}, "in_r²SCAN_at_100_T_nm": {"field along x": {"current along x": 1.0, "current along y": 2.6, "current along z": 1.1}, "field along y": {"current along x": 2.6, "current along y": 1.2, "current along z": 1.1}, "field along z": {"current along x": 2.2, "current along y": 2.2, "current along z": 0.16}}}, "Fermi_surface": {"r²SCAN": {"rho_lambda_1e-16_ohm_m2": {"along a": 22.0, "along c": 10.8, "mean": 16.3}, "mean_speed_1e5_m_s": 5.44, "ballistic_conductance_1e15_S_m2": {"(0001)": 0.544, "(10-10)": 0.36, "(11-20)": 0.367, "(10-11)": 0.545}}, "PBEsol": {"rho_lambda_1e-16_ohm_m2": {"along a": 22.3, "along c": 10.8, "mean": 16.4}, "mean_speed_1e5_m_s": 4.89, "ballistic_conductance_1e15_S_m2": {"(0001)": 0.553, "(10-10)": 0.359, "(11-20)": 0.365, "(10-11)": 0.543}}, "LAK": {"rho_lambda_1e-16_ohm_m2": {"along a": 21.0, "along c": 10.8, "mean": 16.0}, "mean_speed_1e5_m_s": 5.75, "ballistic_conductance_1e15_S_m2": {"(0001)": 0.544, "(10-10)": 0.372, "(11-20)": 0.38, "(10-11)": 0.551}}, "HSE06": {"rho_lambda_1e-16_ohm_m2": {"along a": 22.4, "along c": 10.8, "mean": 16.5}, "mean_speed_1e5_m_s": 6.28, "ballistic_conductance_1e15_S_m2": {"(0001)": 0.542, "(10-10)": 0.354, "(11-20)": 0.36, "(10-11)": 0.543}}, "r²SCAN with spin–orbit coupling": {"rho_lambda_1e-16_ohm_m2": {"along a": 26.8, "along c": 11.3, "mean": 18.4}, "mean_speed_1e5_m_s": 5.17, "ballistic_conductance_1e15_S_m2": {"(0001)": 0.525, "(10-10)": 0.31, "(11-20)": 0.312, "(10-11)": 0.499}}}, "at_0_K": {"Hall_coefficient_1e-10_m3_C": {"r²SCAN": {"equal_mean_free_paths": {"field along a": 1.86, "field along c": 9.45, "mean": 4.39}, "equal_relaxation_times": {"field along a": 3.73, "field along c": 12.1, "mean": 6.51}}}, "largest_change_of_a_component_with_finer_meshes_and_sheets_in_r²SCAN": {"equal_mean_free_paths": {"1e-10_m3_C": 0.017, "percent_of_the_largest_component": 0.2}, "equal_relaxation_times": {"1e-10_m3_C": 0.034, "percent_of_the_largest_component": 0.3}}}, "copper_calculated_likewise": {"Hall_coefficient_at_295_K_1e-10_m3_C": {"with_the_phonons'_scattering": {"r²SCAN": -0.399, "PBEsol": -0.389, "RPBE": -0.477}, "equal_mean_free_paths": {"r²SCAN": -0.357, "PBEsol": -0.358, "LAK": -0.35, "HSE06": -0.375}, "equal_relaxation_times": {"r²SCAN": -0.452, "PBEsol": -0.453, "LAK": -0.444, "HSE06": -0.472}}, "transverse_magnetoresistance_at_100_T_nm_percent": {"r²SCAN": 0.027, "PBEsol": 0.027, "LAK": 0.027, "HSE06": 0.028}}, "structure_in_r²SCAN": {"conventional_cell": {"lengths_A": [7.1148, 7.1148, 4.0637], "angles_deg": [90.0, 90.0, 120.0]}, "primitive_vectors_A": [[7.1148, 0.0, 0.0], [-3.5574, 6.1616, 0.0], [0.0, 0.0, 4.0637]], "fractional_sites": [["Lu", 0.4147, 0.0, 0.0], ["Lu", 0.0, 0.4147, 0.0], ["Lu", 0.5853, 0.5853, 0.0], ["Au", 0.0, 0.0, 0.0], ["Au", 0.3333, 0.6667, 0.5], ["Au", 0.6667, 0.3333, 0.5], ["Al", 0.7578, 0.0, 0.5], ["Al", 0.0, 0.7578, 0.5], ["Al", 0.2422, 0.2422, 0.5]]}, "notes_on_the_results": {"doubts": ["In HSE06 the program warned of a possible lower state, with a gap or unpaired spins, though true metals can get that warning too. None was searched for.", "In r²SCAN its ρλ differs 2-fold between directions, so a polycrystal's Hall coefficient can lie far from this mean."]}, "run_times": ["r²SCAN relaxation of the crystal, with a search for lower electronic states, in our DFT code (9 atoms): 226 s on 32 vCPUs (Intel Xeon).", "r²SCAN Fermi sheets at 295 K, with their orbits in a magnetic field, in our DFT code (9 atoms): 307 s on 16 vCPUs (AMD EPYC).", "r²SCAN Fermi sheets at 0 K, with their orbits in a magnetic field, in our DFT code, 2 runs (9 atoms): 35 to 75 s each on 16 vCPUs (Intel Xeon).", "PBEsol Fermi sheets at 295 K, with their orbits in a magnetic field, in our DFT code (9 atoms): 142 s on 16 vCPUs (AMD EPYC).", "LAK Fermi sheets at 295 K, with their orbits in a magnetic field, in our DFT code, in which at least one calculation stopped for want of memory: 217 s on 16 vCPUs (Intel Xeon).", "LAK Fermi sheets at 295 K, with their orbits in a magnetic field, in our DFT code (9 atoms): 59 s on 16 vCPUs (Intel Xeon).", "HSE06 Fermi sheets at 295 K, with their orbits in a magnetic field, in our DFT code (9 atoms): 202 s on 16 vCPUs (Intel Xeon).", "r²SCAN with spin–orbit coupling Fermi sheets at 295 K, with their orbits in a magnetic field, in our DFT code, in which at least one calculation stopped for want of memory: 212 s on 16 vCPUs (Intel Xeon).", "r²SCAN with spin–orbit coupling Fermi sheets at 295 K, with their orbits in a magnetic field, in our DFT code (9 atoms): 94 s on 16 vCPUs (AMD EPYC).", "LAK Fermi sheets at 295 K, for the sum over their triangles, in our DFT code (9 atoms): 40 s on 16 vCPUs (AMD EPYC).", "r²SCAN with spin–orbit coupling Fermi sheets at 295 K, for the sum over their triangles, in our DFT code (9 atoms): 88 s on 16 vCPUs (AMD EPYC)."]}